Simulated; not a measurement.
{"formula": "LaAcCuO4", "space_group": "I4mm", "property": "effective masses", "method": {"name": "r²SCAN without spin–orbit coupling or phonons, as the bare bands' conductivity masses, averaged over each edge's carriers at 300 K", "program": "The DFT code and BoltzTraP2 26.3.1", "known_error": "We have no test on magnets, whose masses depend strongly on the functional."}, "notes": ["A carrier's mass is the harmonic mean over directions.", "The distance to the next band is the least at one k-point, among the states within 0.1 eV of the edge.", "The masses are averaged over magnetic domains.", "Spin–orbit coupling on its heavy atoms can change the masses markedly.", "The moments are held in their order, which a real crystal may have lost at 300 K. Another order, even of nearly the same energy, can halve or double a heavy mass.", "Values are capped at 50 mₑ. A heavier mass is only rough, and the interpolation's noise can make it far too light.", "The remaining notes are on the crystal's structure and ground state.", "r²SCAN can choose the wrong magnetic order, or give one to a crystal that really has none."], "caution": "Some of these results are doubtful; see the notes after them.", "structure": {"cell": {"a": 3.811, "c": 13.521}, "sites": [["La", "2a", 0, 0, 0], ["Cu", "2a", 0, 0, 0.3693], ["Ac", "2a", 0, 0, 0.7234], ["O", "2a", 0, 0, 0.1752], ["O", "2a", 0, 0, 0.5425], ["O", "4b", 0, 0.5, 0.3661]], "relaxed_in": "r²SCAN", "starting_structure": "a calculated one from the Alexandria database"}, "values": {"electron_mass_mₑ": 1.6, "electron_masses_by_direction_mₑ": {"in the ab plane": 1.1, "along c": "over 50"}, "electron_density_of_states_mass_mₑ": 3.6, "effective_density_of_conduction_states_at_300_K_per_cm3": 1.7e+20, "distance_to_the_next_conduction_band_of_its_spin_eV": 2.58, "hole_mass_mₑ": 1.7, "hole_masses_by_direction_mₑ": {"in the ab plane": 1.5, "along c": 2.6}, "hole_density_of_states_mass_mₑ": 3.9, "effective_density_of_valence_states_at_300_K_per_cm3": 1.9e+20, "distance_to_the_next_valence_band_of_its_spin_eV": 0.21}, "ground_state": {"method": "r²SCAN", "program": "dft", "energy_above_hull_meV_per_atom": 17, "magnetic_order": "antiferromagnetic"}, "notes_on_the_results": {"notes": ["Electrons: 1.06 mₑ in the ab plane and 89 along c, with a harmonic mean of 1.58. Their density-of-states mass, with all bands and valleys, is 3.57 mₑ. At the edge's own wavevector, the next band of its spin lies 2.78 eV higher. Among the states within 0.1 eV of the edge, that vertical distance falls to about 2.58 eV.", "The gap of these bands, 0.83 eV, is well under HSE06's, 3.00, but HSE06 can overstate the gaps of such compounds, so either may be the nearer.", "The magnetic cell is twice as large as the crystal's primitive cell. That folds the bands, so the next band can be the same one, brought from another wavevector.", "The remaining notes are on the crystal's structure and ground state.", "Without a U, the gap in r²SCAN of a compound with moments on an open d shell can be several times too narrow."]}, "run_times": {"this_property": ["r²SCAN single point with band energies, 7 runs (14 atoms, 200 k-points, spin-polarised): from 19 s (bands at 1 k-point) to 2.5 min (bands at 246 k-points) on 16 vCPUs, summing to 11 min.", "BoltzTraP2, band interpolation and Boltzmann transport (14 atoms, 6 bands, 811 irreducible k-points): 27 s on 4 vCPUs (Intel Xeon).", "Together these used 2.8 vCPU-hours."]}}